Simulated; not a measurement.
{"formula": "GdTa3O9", "space_group": "C2/m", "property": "surface energy and band edges", "of": {"face": "(2 0 1)", "termination": "Gd, with 2 O at 0.51 Å beneath it as cut"}, "method": {"name": "r²SCAN on a slab, with HSE06 for the band edges that are marked so", "program": "dft", "known_error": "Magnets with a gap are untested, and on ten faces of other crystals ionisation energies were on average 0.8 eV too low in r²SCAN and 0.4 eV off in HSE06, and up to 1.7 and 1.1 too low."}, "notes": ["The slab was started in the crystal's magnetic order, and no other was tried at the face.", "The moments are sizes, for each element's outermost atoms, however deep those lie. Each is within a sphere whose radius is about 0.4 of its atom's shortest bond, so a change in that bond at the face changes the value by that alone.", "The cut parts a slightly buckled plane of atoms, and a face that ends in the whole plane can have very different values.", "The cut breaks 11.3 Gd–O (2.38 to 2.41 Å) and 5.7 Ta–O (2.04 Å) bonds per nm², for the two new faces together.", "The slab's atoms weren't shaken in DFT, so any distortion that orders the orbitals at the face may have been missed. In our tests with a U on six faces whose ions have a choice of orbitals, shaking lowered two surface energies, by 12 and 23%.", "The slab is bare and stoichiometric. A learned potential (PET-OMat, with Tb for Gd) chose its cut and starting positions, from which r²SCAN relaxed it, with its middle held. A reconstruction may have been missed.", "The values leave out spin–orbit coupling.", "The remaining notes are on the crystal's structure and ground state.", "The gap in r²SCAN is typically 20 to 30% too narrow, by our tests.", "r²SCAN can choose the wrong magnetic order, or give one to a crystal that really has none."], "caution": "Some of these results are doubtful; see the notes after them.", "structure": {"cell": {"a": 12.458, "b": 7.551, "c": 6.496, "beta": 94.52}, "sites": [["Gd", "4i", 0.2324, 0, 0.5532], ["Ta", "4e", 0.25, 0.25, 0], ["Ta", "8j", 0.034, 0.2478, 0.2634], ["O", "4i", 0.0417, 0, 0.211], ["O", "4i", 0.2274, 0, 0.9182], ["O", "4i", 0.4265, 0, 0.689], ["O", "8j", 0.0901, 0.214, 0.5697], ["O", "8j", 0.0917, 0.2895, 0.953], ["O", "8j", 0.2086, 0.2129, 0.2823]], "relaxed_in": "r²SCAN", "starting_structure": "a calculated one from the Alexandria database", "slab": {"atoms": 130, "thickness_A": 21.6, "surface_cell": {"a": 7.55, "b": 10.08, "gamma": 112.0}}}, "values": {"surface_energy_J_per_m2": 0.81, "ionisation_energy_eV": 6.4, "electron_affinity_eV": 3.41, "ionisation_energy_hse06_eV": 7.15, "electron_affinity_hse06_eV": 3.12, "gap_at_face_eV": 3.0, "tensile_surface_stress_averaged_over_directions_N_per_m": 2.1, "outer_atoms_move_out_from_slab_middle_A": {"Gd": -0.26}, "moment_within_spheres_of_topmost_atoms_μB": {"Gd": 6.81}, "their_moment_within_spheres_in_the_crystal_μB": {"Gd": 6.89}}, "ground_state": {"method": "r²SCAN", "program": "dft", "energy_above_hull_meV_per_atom": 14, "magnetic_order": "antiferromagnetic"}, "notes_on_the_results": {"notes": ["Relaxing moves O atoms by up to 1.3 Å, so the values are of a face that has rearranged, and may no longer end as it was cut.", "The remaining notes are on the crystal's structure and ground state.", "The crystal lies 14 meV per atom above another structure of this formula, one from the Materials Project in space group P2_1/m."]}, "run_times": {"this_property": ["The learned potential PET-OMat, first guess at the structure, which DFT may not use (26 atoms): 13 s on 4 vCPUs (AMD EPYC).", "The learned potential PET-OMat, screening and relaxations of candidate slabs, 4 runs: from 2.2 min (at most 96 atoms, 1 face) to 6.2 min (at most 200 atoms, 7 faces) on 16 vCPUs, summing to 15 min.", "r²SCAN relaxation in a fixed cell, 6 runs (spin-polarised, cell with vacuum): from 55 s (52 atoms, 9 k-points, 7 steps) to 5.5 min (130 atoms, 6 k-points, 8 steps) on 16 vCPUs (AMD EPYC), summing to 13 min.", "r²SCAN single point, 15 runs (spin-polarised): from 13 s (26 atoms, 36 k-points) to 8.0 min (78 atoms, 72 k-points, cell with vacuum) on 16 vCPUs (AMD EPYC), summing to 23 min.", "r²SCAN single point with band energies, 4 runs (spin-polarised): from 14 s (26 atoms, 36 k-points, bands at 1 k-point) to 5.4 min (130 atoms, 6 k-points, bands at 17 k-points, cell with vacuum) on 16 vCPUs (AMD EPYC), summing to 10 min.", "HSE06 single point with band energies (26 atoms, 36 k-points, bands at 2 k-points, spin-polarised): 62 s on 16 vCPUs (AMD EPYC).", "HSE06 single point, 3 runs (4 k-points, spin-polarised, cell with vacuum): from 95 s (52 atoms) to 2.6 min (78 atoms) on 16 vCPUs (AMD EPYC), summing to 6.3 min.", "Together these used 18 vCPU-hours.", "These runs were for 4 cuts of its faces together."]}}